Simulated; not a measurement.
{"formula": "ScRe2O6", "space_group": "P2_1/c", "property": "orbital make-up of the electronic states", "method": {"name": "r²SCAN, with Löwdin's projections of the states", "program": "our DFT code", "known_error": "In our tests on 61 crystals, our DFT code and VASP agreed within 0.05 eV on a centre and 1 point on a share nine times in ten, but another choice of orbitals often changes a share by 10 to 60% of itself, and typically moves a centre by 0.1 eV, or by 0.3 for an early metal's d and 0.7 for a metal's p."}, "notes": ["Our DFT code projects the states on free atoms' orbitals, made orthogonal by Löwdin's method, and our own script averages over energy, so counts and shares are approximate.", "A shell's centre is the mean energy of the middle 80% of its filled states, over all its element's atoms, and its marks are the means around their 10% and 90% points. Its count includes its share of the bonds, so a formally empty shell has one too.", "What a shell has below the lowest energy that is counted, as in the 2s bands of N, O and F, is left out, so its count can be short.", "Energies are from the Fermi level, and states are counted down to −12 eV. A shell may have gaps between its marks, so its centre is a mean and needn't be a level. Weight in a distant band can pull a mark far out, and the centre too.", "Densities of states are of both spins, and are converged to about 5%, except beside narrow peaks and in dips. Those at the Fermi level are averaged over about 0.1 eV, so beside a steep edge they take in its tail.", "The rest of the states lies in shells that aren't named, such as most elements' outer s, or in no orbital, as between the atoms. Most metals' empty p shells aren't projected on, so their neighbours' counts and shares take in part of that weight.", "The d shell of Sc is wide enough to take in part of the neighbours' states, so its weight in the filled states and at the Fermi level can be too high.", "These states are calculated without spin–orbit coupling, which would split Re 5d."], "values": {"filled_shells": {"Sc 3d": {"electrons_per_atom": 1.1, "centre_eV": -5.18, "lower_mark_eV": -7.4, "upper_mark_eV": -2.6}, "Re 5d": {"electrons_per_atom": 4.5, "centre_eV": -5.21, "lower_mark_eV": -9.1, "upper_mark_eV": -1.0}, "O 2p": {"electrons_per_atom": 4.9, "centre_eV": -5.55, "lower_mark_eV": -8.7, "upper_mark_eV": -3.1}}, "states_at_the_fermi_level_per_eV_per_atom": 0.33, "mean_states_per_eV_per_atom_in_ranges_from_the_fermi_level": {"−1.5 to 0 eV": 0.19, "−0.3 to 0 eV": 0.19, "0 to 0.3 eV": 0.36, "0 to 1.5 eV": 0.35}, "shares_at_the_fermi_level_percent": {"Re 5d": 70, "O 2p": 27, "Sc 3d": 2, "the rest": 2}, "states_at_the_fermi_level_per_eV_per_atom_of_its_element": {"Sc 3d": 0.053, "Re 5d": 1.03, "O 2p": 0.13}}, "structure": {"cell": {"a": 7.485, "b": 4.815, "c": 5.613, "beta": 97.89}, "sites": [["Sc", "2a", 0, 0, 0], ["Re", "4e", 0.3509, 0.0093, 0.3722], ["O", "4e", 0.1185, 0.6753, 0.8261], ["O", "4e", 0.2536, 0.2175, 0.0793], ["O", "4e", 0.4299, 0.7328, 0.1579]], "relaxed_in": "r²SCAN", "starting_structure": "a calculated one from the Materials Project"}, "ground_state": {"method": "r²SCAN", "program": "our DFT code", "energy_above_hull_meV_per_atom": 4, "magnetic_order": "none"}, "notes_on_the_results": {"notes": ["Within 1.5 eV of the Fermi level the density of states, per eV and atom and averaged over about 0.1 eV, is highest (0.63) at +0.55 eV. It stays above half of that from −0.03 to +0.97 eV. Within 1.5 eV of the Fermi level it is lowest (0.090) at −0.45 eV."]}, "run_times": {"this_property": ["Our DFT code, r²SCAN single point with density of states (18 atoms, 280 k-points, 1,512-point k-mesh for the density of states): 59 s on 16 vCPUs (AMD EPYC)."]}}